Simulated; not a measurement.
{"formula": "Cu3Ag", "space_group": "C2/m", "property": "Bader charges", "method": {"name": "r²SCAN, with Bader's analysis of the density", "program": "our DFT code", "known_error": "In our tests on over 100 crystals, our DFT code's and VASP's mean charges of an element differed by 0.01 e in the median, and by about 0.3 e at most, in perchlorates, where our DFT code's match a calculation with all the electrons."}, "notes": ["A Bader charge is not an oxidation state: in a salt it's usually smaller, and in an alloy it also counts how the atoms share the space.", "Our own script averages the atoms' charges, and gives any maximum of the density on a bond between two like atoms of a non-metal or metalloid to those atoms.", "Electrons between the atoms, as in an electride, count as an atom's unless the density has a maximum there."], "caution": "The crystal's structure or ground state is in some doubt; see the notes after the results.", "structure": {"cell": {"a": 17.154, "b": 2.679, "c": 4.536, "beta": 93.61}, "sites": [["Cu", "4i", 0.054, 0, 0.1942], ["Cu", "4i", 0.1857, 0, 0.564], ["Cu", "4i", 0.4381, 0, 0.3256], ["Ag", "4i", 0.319, 0, 0.9313]], "relaxed_in": "r²SCAN", "starting_structure": "a calculated one from the Open Quantum Materials Database"}, "values": {"mean_charges_e": {"Cu": 0.04, "Ag": -0.11}, "mean_basin_volumes_Å3": {"Cu": 12.2, "Ag": 15.4}}, "ground_state": {"method": "r²SCAN", "program": "our DFT code", "energy_above_hull_meV_per_atom": 103, "magnetic_order": "none"}, "notes_on_the_results": {"notes": ["The remaining notes are on the crystal's structure and ground state.", "Another structure of this formula, one from OQMD in space group P4/nmm, lies 45 meV per atom below the crystal."]}, "run_times": {"this_property": ["Our DFT code, r²SCAN single point with Bader charges (8 atoms, 960 k-points): 17 s on 16 vCPUs (Intel Xeon)."]}}